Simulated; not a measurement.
{"formula": "FePd4Au3", "space_group": "P4/mmm", "property": "magnetic ground state among collinear orders", "method": {"name": "r²SCAN", "program": "dft", "known_error": "On metals of V to Ni other than oxides and halides in our tests, it told rightly whether a magnet has a net moment or is an antiferromagnet in 82 of 96, made strong magnets' net moments 14% too large on average, and gave moments to 13 of 22 that have no magnetic order. Its competing phases and elements may have used any of our builds. Put on one zero, their energies agreed within 0.13 meV per atom in nine of ten, but about one magnetic run in fifty ended in another state."}, "notes": ["The moments are spins alone, and a site's is that within a sphere whose radius is about 0.4 of its atom's shortest bond.", "A label such as Pd1 counts that element's sites, in the structure's order.", "The values with spin–orbit coupling rest on a further run, with no atom moved and the spins started along c. All the others leave it out.", "Moments that are too large can reverse the polarisation's sign, as they do in iron.", "r²SCAN puts the magnetic metals Cr, Fe and Co too low in energy beside many of their compounds, so one that has been made can seem unstable, most of all where that element is among its competing phases.", "In our tests r²SCAN made most magnetic metals' net moments too large, a few by over half. A weak moment can be several times too large, and even a large one may not be real."], "caution": "Some of these results are doubtful; see the notes after them.", "values": {"magnetic_order": "ferromagnetic", "kind_of_order_is_decided_in_this_method": false, "net_moment_μB_per_formula_unit": 3.97, "magnetisation_T": 0.37, "site_moments_μB": {"Fe": 3.44, "Pd1": 0.29}, "spin_polarisation_at_fermi_level_percent": -28, "with_spin_orbit": {"sizes_of_spin_moments_μB": {"Fe": 3.44, "Pd": {"from": 0.03, "to": 0.29}}, "net_spin_moment_μB_per_formula_unit": 4.03}, "without_it_on_the_same_k_points": {"sizes_of_spin_moments_μB": {"Fe": 3.44, "Pd": {"from": 0.03, "to": 0.29}}, "net_spin_moment_μB_per_formula_unit": 4.03}, "list_of_orders": [{"order": "spins opposed in none of the Fe–Fe pairs at 2.89 Å and all at 14.99 Å", "energy_meV_per_magnetic_atom": -7.4}, {"order": "parallel spins", "energy_meV_per_magnetic_atom": 0}, {"order": "spins opposed in none of the Fe–Fe pairs at 2.89 Å and half at 14.99 Å", "energy_meV_per_magnetic_atom": 2.6}, {"order": "spins opposed in 1/4 of the Fe–Fe pairs at 2.89 Å and all at 14.99 Å", "energy_meV_per_magnetic_atom": 56}, {"order": "spins opposed in all of the Fe–Fe pairs at 2.89 Å and all at 14.99 Å", "energy_meV_per_magnetic_atom": 62}]}, "structure": {"cell": {"a": 2.888, "c": 14.994}, "sites": [["Fe", "1a", 0, 0, 0], ["Pd", "2h", 0.5, 0.5, 0.1066], ["Pd", "2h", 0.5, 0.5, 0.3701], ["Au", "1b", 0, 0, 0.5], ["Au", "2g", 0, 0, 0.2409]], "relaxed_in": "r²SCAN", "starting_structure": "a calculated one from the Alexandria database"}, "ground_state": {"method": "r²SCAN", "program": "dft", "energy_above_hull_meV_per_atom": 10}, "notes_on_the_results": {"notes": ["By their coarse meshes of k-points, the list's energies can be several meV off.", "The polarisation is averaged over about 0.1 eV, and is negative since it favours the minority spin.", "The crystal lies 10 meV per atom above another structure of this formula, one built by analogy with a form of FePd₄Cu₃, in space group P4/mmm too but with its atoms arranged differently.", "The magnetic order is undecided, since the lowest states are too close to rank with confidence. One of them has opposed spins and no net moment, and the values are for another.", "This is the lowest state found from 11 collinear starts. The list's distances and energies, per Fe, are from rougher runs with fewer k-points, on the structure relaxed from parallel spins. With the full k-points, and relaxed only where that promised a gain, the best other state lies 0.7 meV per Fe higher. The list leaves out further states, from +62 up."]}}